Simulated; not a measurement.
{"formula": "MgAg3Sn2", "space_group": "Cmcm", "property": "Mössbauer parameters", "of": {"nucleus": "119Sn"}, "method": {"name": "r²SCAN", "program": "dft", "known_error": "In our tests its isomer shifts missed 27 measured ones by 0.12 mm/s on average, and its splittings were typically a quarter off, and too large for tin(II)."}, "notes": ["The parameters are for atoms at rest. Velocities are for the γ ray of 23.87 keV. The splitting has the sign of eQVzz, for the excited level's tabulated quadrupole moment Q of −132 mb (Stone, IAEA, INDC(NDS)-0833, 2021).", "The isomer shift is against CaSnO₃ or SnO₂, from the density at the nucleus by a straight line that is fitted to the measured shifts of 27 sites. How well it ranks similar crystals hasn't been tested.", "Spin–orbit coupling is left out, which can move the gradients at and beside Sn. In our tests it moved some heavy elements' by next to nothing, and Bi's in Bi₂Se₃ by over half.", "Where the asymmetry is near 1, the signs and Vzz's axis say little.", "The remaining notes are on the crystal's structure and ground state.", "r²SCAN puts grey tin, the reference for Sn, about 0.1 eV per atom too far below white tin, the metal (against the real difference in Mehl et al., arXiv:2010.07168). So a metal's formation energy can be about 0.1 eV too high for each Sn atom, as our fit to measured intermetallics also finds, with a wide scatter. That changes its energy above the hull only where elemental Sn is a competing phase."], "values": {"sites": {"Sn": {"isomer_shift_mm_per_s": 2.36, "quadrupole_splitting_mm_per_s": 0.82, "Vzz_1e21_V_per_m2": -8.65, "asymmetry": 0.94, "Vzz_axis": "at 57° to its shortest bond (to Ag)"}}}, "structure": {"cell": {"a": 10.259, "b": 8.819, "c": 5.639}, "sites": [["Mg", "4c", 0, 0.2798, 0.25], ["Ag", "4a", 0, 0, 0], ["Ag", "8e", 0.3449, 0, 0], ["Sn", "8g", 0.1662, 0.7876, 0.25]], "relaxed_in": "r²SCAN", "starting_structure": "a calculated one from the Alexandria database"}, "ground_state": {"method": "r²SCAN", "program": "dft", "energy_above_hull_meV_per_atom": 118, "magnetic_order": "none"}, "notes_on_the_results": {"notes": ["By Löwdin's projections, Sn's valence shell holds 1.71 s and 3.06 p electrons, of which the p orbital along the axis of Vzz holds 1.13 electrons, and the two across it 0.97 each on average. These counts move charge from anions to cations, so they compare only between sites with like neighbours, and to about 0.03 electron. In our tests an imbalance of under 0.2 electron followed the gradient poorly. In a few test crystals an s electron was worth about +3.6 mm/s of shift, and a p electron −0.4."]}, "run_times": {"this_property": ["r²SCAN single point with electric field gradients, 2 runs (12 atoms): 15 s (360 k-points) and 27 s (800 k-points) on 16 vCPUs (Intel Xeon).", "r²SCAN single point (12 atoms, 360 k-points): 29 s on 16 vCPUs (Intel Xeon).", "Together these used 19 vCPU-minutes."]}}